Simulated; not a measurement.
{"formula": "Au2GeSb", "space_group": "R-3m", "property": "plasma frequency and Fermi velocity", "method": {"name": "r²SCAN", "program": "The DFT code and BoltzTraP2 26.3.1", "known_error": "In our tests on 28 metals, its plasma frequencies missed the measured ones by 13% in the median and were mostly too high, most of all in the magnets Fe and FeSn, at 1.7 and 2.6 times the measured."}, "notes": ["BoltzTraP2 interpolated the bands from 1794 irreducible k-points. The sums over the Fermi surface are at 300 K, without spin–orbit coupling. The plasma frequency is Drude's, unscreened. All electrons are taken to have one mean free path λ, which isn't calculated. Correlations that make electrons heavier are left out."], "structure": {"cell": {"a": 3.955, "c": 18.704}, "sites": [["Au", "6c", 0, 0, 0.2588], ["Ge", "3a", 0, 0, 0], ["Sb", "3b", 0, 0, 0.5]], "relaxed_in": "r²SCAN", "starting_structure": "a calculated one from the Alexandria database"}, "values": {"plasma_frequency_eV": 8.9, "rms_fermi_velocity_1e5_m_per_s": 12.7, "resistivity_times_mean_free_path_1e-16_ohm_m2": 8.18, "lowest_plasma_frequency_eV": 8.35, "highest_plasma_frequency_eV": 9.17, "resistivity_times_mean_free_path_along_best_axis_1e-16_ohm_m2": 7.77, "resistivity_times_mean_free_path_along_worst_axis_1e-16_ohm_m2": 9.16}, "ground_state": {"method": "r²SCAN", "program": "dft", "energy_above_hull_meV_per_atom": 105, "magnetic_order": "none"}, "notes_on_the_results": {"notes": ["The plasma frequency is 9.17 eV in the ab plane and 8.35 along c, with a root mean square of 8.90. On their own k-mesh, these sums have 0.40 states per eV and atom at the Fermi level.", "The resistivity times λ is 7.77 × 10⁻¹⁶ Ω m² in the ab plane and 9.16 along c, with a harmonic mean of 8.18."]}, "run_times": {"this_property": ["r²SCAN single point with band energies, 5 runs (4 atoms, 500 k-points): from 9 s (bands at 320 k-points) to 18 s (bands at 266 k-points) on 4 vCPUs, summing to 65 s.", "r²SCAN single point with band energies, 2 runs (4 atoms, 500 k-points): 10 s (bands at 663 k-points) and 19 s (bands at 1,794 k-points) on 16 vCPUs (Intel Xeon).", "BoltzTraP2, band interpolation and Boltzmann transport, 4 runs (4 atoms, 5 bands): from 8 s (98 irreducible k-points) to 21 s (1,794 irreducible k-points) on 4 vCPUs (AMD EPYC), summing to 46 s.", "Together these used 15 vCPU-minutes."]}}